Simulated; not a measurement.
{"formula": "Ag2GaTeSe4", "space_group": "P1", "property": "relaxed structure and formation energy", "method": {"name": "r²SCAN+rVV10", "program": "dft"}, "notes": ["A learned potential took the relaxation's first steps, and DFT finished it. No distortion of lower symmetry was looked for, except any that an order of spins or orbitals brings, so the crystal may be unstable against one.", "The values with spin–orbit coupling rest on a further run, with no atom moved. All the others leave it out.", "The hull is built from a list of measured and predicted phases of these elements, in the same method. Most of those were relaxed by a learned potential and then loosely by DFT, which in a few left the potential's cell as it was.", "In our tests the cohesive energies of 22 transition metals missed by 0.4 eV per atom on average, and a compound carries its elements' errors in proportion.", "The states at the Fermi level are averaged over about 0.1 eV.", "A label such as Ag1 counts that element's sites, in the structure's order.", "The formation energy is relative to fcc Ag, α-Ga, trigonal Te and trigonal Se.", "Our list of phases has no other structure of this formula, so none was compared."], "structure": {"cell": {"a": 5.645, "b": 6.28, "c": 6.724, "alpha": 109.02, "beta": 109.3, "gamma": 97.01}, "sites": [["Ag", "1a", 0, 0, 0], ["Ag", "1a", 0.0691, 0.778, 0.5781], ["Ga", "1a", 0.6736, 0.2656, 0.5695], ["Te", "1a", 0.6459, 0.503, 0.1189], ["Se", "1a", 0.0475, 0.5747, 0.848], ["Se", "1a", 0.3547, 0.3948, 0.3183], ["Se", "1a", 0.5438, 0.0675, 0.785], ["Se", "1a", 0.8454, -0.0024, 0.3434]], "relaxed_in": "r²SCAN+rVV10", "before_relaxation": {"source": "a calculated one from the Alexandria database", "space_group": "P1", "cell": {"a": 5.923, "b": 6.554, "c": 6.845, "alpha": 109.06, "beta": 109.85, "gamma": 100.12}, "sites": [["Ag", "1a", 0, 0, 0], ["Ag", "1a", 0.1042, 0.8204, 0.6002], ["Ga", "1a", 0.7317, 0.2871, 0.5713], ["Te", "1a", 0.6878, 0.5197, 0.1225], ["Se", "1a", 0.098, 0.6134, 0.8587], ["Se", "1a", 0.4101, 0.3867, 0.3101], ["Se", "1a", 0.5921, 0.0983, 0.7891], ["Se", "1a", 0.8947, 0.0195, 0.3584]]}}, "values": {"formation_energy_eV_per_atom": -0.179, "energy_above_hull_meV_per_atom": 112, "cohesive_energy_eV_per_atom": 3.01, "band_gap_eV": 0.0, "states_at_fermi_level_per_eV_per_atom": 0.39, "unenhanced_sommerfeld_coefficient_mJ_per_K2_per_mol_of_atoms": 0.92, "density_g_per_cm3": 5.89, "volume_Å3_per_atom": 25.69, "magnetic_order": "none", "formation_energy_with_spin_orbit_eV_per_atom": -0.177, "band_gap_with_spin_orbit_eV": 0.0, "states_at_fermi_level_with_spin_orbit_per_eV_per_atom": 0.39, "dimensions_of_bonding": 3, "is_polar": true, "nearest_neighbours_Å": {"Ga–Se": 2.4, "Ag–Se": 2.55, "Te–Se": 2.6}, "neighbours": {"Ag1": "4 Se at 2.61 to 2.73 Å and 1 Ag at 2.90 Å [AgSe₄, with angles of 85 to 130°]", "Ag2": "4 Se (3 at 2.55 to 2.67 and 1 at 3.39 Å), 1 Ag at 2.90 Å and 1 Te at 2.98 Å [1 more Se at 3.92 Å]", "Ga": "4 Se at 2.40 to 2.45 Å [GaSe₄ tetrahedron, angles 104 to 120°]", "Te": "3 Se (1 at 2.60, 1 at 2.76 and 1 at 2.86 Å) and 1 Ag at 2.98 Å", "Se1": "1 Ga at 2.40 Å and 2 Ag at 2.56 and 2.61 Å", "Se2": "1 Ga at 2.45 Å, 1 Te at 2.60 Å and 2 Ag at 2.69 and 3.39 Å", "Se3 and Se4": "1 Ga at 2.41 to 2.42 Å, 2 Ag at 2.55 to 2.73 Å and 1 Te at 2.76 to 2.86 Å"}, "shortest_distances_of_other_pairs_Å": {"Ag–Ga": 3.66}, "lowest_mixture_of_other_formulas": [{"formula": "AgGaSe2", "space_group": "I-42d", "share_of_atoms": 0.479, "formation_energy_eV_per_atom": -0.515, "structure_is_from": "the Materials Project"}, {"formula": "AgSe2", "space_group": "Pa-3", "share_of_atoms": 0.25, "formation_energy_eV_per_atom": -0.088, "structure_is_by_analogy": true}, {"formula": "Te2Se", "space_group": "C2", "share_of_atoms": 0.188, "formation_energy_eV_per_atom": -0.019, "structure_is_from": "our own calculations"}, {"formula": "Ag9GaSe6", "space_group": "P2_13", "share_of_atoms": 0.083, "formation_energy_eV_per_atom": -0.222, "structure_is_from": "the Materials Project"}], "energy_above_that_mixture_meV_per_atom": 112}, "notes_on_the_results": {"notes": ["Through its 4 Se, each Ag shares corners with 4 Ag (Ag–Se–Ag 68 to 130°), 4 Ga and 3 Te. Through its 4 Se, Ga shares corners with 8 Ag and 3 Te. Through its 3 Se, Te shares corners with 6 Ag and 3 Ga.", "No lower state came from starting with parallel spins."], "on_the_method": {"known_error": "On compounds with a large volume per atom in our tests, it missed measured formation enthalpies by 0.06 eV per atom and volumes by 1.7% on average. Its competing phases and elements may have used any of our builds. Put on one zero, their energies agreed within 0.13 meV per atom in nine of ten, but about one magnetic run in fifty ended in another state."}}, "run_times": {"relaxation_and_ground_state": ["The learned potential PET-MAD, first guess at the structure, which DFT may not use (8 atoms): 13 s on 4 vCPUs (AMD EPYC).", "r²SCAN+rVV10 single point (8 atoms, 48 k-points, spin-polarised): 30 s on 4 vCPUs (Intel Xeon).", "r²SCAN+rVV10 single point, 4 runs (8 atoms): from 20 s (180 k-points, light settings) to 38 s (448 k-points) on 16 vCPUs (Intel Xeon), summing to 1.8 min.", "r²SCAN+rVV10 relaxation, 2 runs (8 atoms, 180 k-points): 33 s (14 steps) and 39 s (6 steps) on 16 vCPUs.", "r²SCAN+rVV10 single point with band energies (8 atoms, 252 k-points, bands at 616 k-points): 62 s on 16 vCPUs (Intel Xeon).", "r²SCAN+rVV10 single point with density of states (8 atoms, 100 k-points, 800-point k-mesh for the density of states): 24 s on 16 vCPUs (Intel Xeon).", "r²SCAN+rVV10+SOC single point with density of states (8 atoms, 100 k-points, 800-point k-mesh for the density of states): 2.5 min on 16 vCPUs (Intel Xeon).", "Together these used 1.9 vCPU-hours."]}}